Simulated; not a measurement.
{"formula": "Sr4Sn2N", "space_group": "I4_1/amd", "property": "magnetic ground state among collinear orders", "method": {"name": "r²SCAN", "program": "dft", "known_error": "On metals with no moment on V to Ni or in an f shell in our tests, it told rightly whether a magnet has a net moment or is an antiferromagnet in 4 of 7, gave moments to 7 of 18 that have no magnetic order, and made weak magnets' moments several times too large. Its competing phases and elements may have used any of our builds. Put on one zero, their energies agreed within 0.13 meV per atom in nine of ten, but about one magnetic run in fifty ended in another state."}, "notes": ["The moments are spins alone, and a site's is that within a sphere whose radius is about 0.4 of its atom's shortest bond.", "The values with spin–orbit coupling rest on a further run, with no atom moved and the spins started along c. All the others leave it out.", "The polarisation is averaged over about 0.1 eV."], "caution": "Some of these results are doubtful; see the notes after them.", "values": {"magnetic_order": "ferromagnetic", "kind_of_order_is_decided_in_this_method": false, "net_moment_μB_per_formula_unit": 0.54, "magnetisation_T": 0.031, "site_moments_μB": {"Sn": 0.08}, "spin_polarisation_at_fermi_level_percent": 31, "with_spin_orbit": {"net_spin_moment_μB_per_formula_unit": 0.43}, "without_it_on_the_same_k_points": {"net_spin_moment_μB_per_formula_unit": 0.45}, "list_of_orders": [{"order": "parallel spins", "energy_meV_per_magnetic_atom": 0}, {"order": "no moments", "energy_meV_per_magnetic_atom": 4.1}]}, "structure": {"origin_choice": 2, "cell": {"a": 5.228, "c": 30.198}, "sites": [["Sr", "8e", 0, 0.25, 0.1238], ["Sr", "8e", 0, 0.25, 0.7916], ["Sn", "8e", 0, 0.25, 0.2878], ["N", "4a", 0, 0.75, 0.125]], "relaxed_in": "r²SCAN", "starting_structure": "a calculated one, made by putting other elements into a structure from the Materials Project or the Crystallography Open Database and relaxing it with the learned potential PET-OMat"}, "ground_state": {"method": "r²SCAN", "program": "dft", "energy_above_hull_meV_per_atom": 81}, "notes_on_the_results": {"notes": ["By their coarse meshes of k-points, the list's energies can be several meV off.", "The magnetic order is undecided, since a rougher run with opposed spins, which are slight within the atomic spheres, ended near or below parallel spins and wasn't followed up. The values are for the lowest of the other states. DFT often gives a metal weak moments that the real one lacks, so this one's may not be real.", "No state is clearly lower than this one, of those found from seven collinear starts. The list's distances and energies, per Sn, are from rougher runs with fewer k-points, on the structure relaxed from parallel spins. With the full k-points, and relaxed only where that promised a gain, the best other state lies 4.1 meV per Sn higher. Most of the moment lies outside the spheres of the atoms that count as magnetic, so these energies aren't couplings between those atoms' spins. One rougher run, whose opposed spins are slight within the atomic spheres, ended 3.1 meV per Sn above parallel spins, and isn't counted among the other states. So parallel spins may lead by less or not at all."]}}